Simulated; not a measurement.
{"formula": "Li4Pu3ZrS8", "space_group": "R-3m", "property": "magnetic ground state among collinear orders", "method": {"name": "r²SCAN", "program": "dft", "known_error": "On compounds of Ce, Yb and the actinides in our tests, it told rightly whether a magnet has a net moment or is an antiferromagnet in 29 of 41, and gave moments to 30 of 43 that have no magnetic order."}, "notes": ["The moments are spins alone, and a site's is that within a sphere whose radius is about 0.4 of its atom's shortest bond.", "A label such as S1 counts that element's sites, in the structure's order.", "The values with spin–orbit coupling rest on a further run, with no atom moved and the spins started along c. All the others leave it out. A small change in an actinide's spin doesn't show that the coupling matters little.", "The polarisation is averaged over about 0.1 eV.", "A partly filled 5f shell has several states in r²SCAN, and a calculation can end in one that is up to 0.1 eV per atom above the lowest, with another gap and another ranking of the magnetic orders. In our tests, r²SCAN's volumes for metals with moments on plutonium ran from 6% too small to 10% too large.", "The moments on plutonium are the spins alone, without the orbital moment, which opposes the spin and is usually as large or larger. The real moments on plutonium, and their order, may be quite different, and in many such metals they vanish. With five 5f electrons plutonium's real moment is about 1 μB at most, and with six it is zero, so a larger spin here doesn't mean a larger real moment.", "r²SCAN can give a metal moments that are too large, or that the real one lacks, and can choose the wrong order."], "caution": "Some of these results are doubtful; see the notes after them.", "values": {"magnetic_order": "ferromagnetic", "kind_of_order_is_decided_in_this_method": false, "net_moment_μB_per_formula_unit": 16.0, "magnetisation_T": 0.57, "site_moments_μB": {"Pu": 4.82, "Zr": 0.22, "S1": -0.06, "S2": -0.04}, "spin_polarisation_at_fermi_level_percent": 100, "whole_band_gap_of_the_insulating_spin_eV": 2.56, "with_spin_orbit": {"sizes_of_spin_moments_μB": {"Pu": 4.61, "Zr": 0.27}, "net_spin_moment_μB_per_formula_unit": 15.53}, "without_it_on_the_same_k_points": {"sizes_of_spin_moments_μB": {"Pu": 4.81, "Zr": 0.21}, "net_spin_moment_μB_per_formula_unit": 16.0}, "list_of_orders": [{"order": "spins opposed in none of the Pu–Pu pairs at 3.94 Å, all at 6.55 Å and none at 6.82 Å", "energy_meV_per_magnetic_atom": -48}, {"order": "spins opposed in 2/3 of the Pu–Pu pairs at 3.94 Å, 1/3 at 6.55 Å and 2/3 at 6.82 Å", "energy_meV_per_magnetic_atom": -22}, {"order": "spins opposed in 2/3 of the Pu–Pu pairs at 3.94 Å, 2/3 at 6.55 Å and 2/3 at 6.82 Å", "energy_meV_per_magnetic_atom": -20}, {"order": "parallel spins", "energy_meV_per_magnetic_atom": 0}]}, "structure": {"cell": {"a": 7.872, "c": 18.436}, "sites": [["Li", "3a", 0, 0, 0], ["Li", "9e", 0.5, 0, 0], ["Pu", "9d", 0.5, 0, 0.5], ["Zr", "3b", 0, 0, 0.5], ["S", "6c", 0, 0, 0.253], ["S", "18h", 0.1566, 0.8434, 0.5825]], "relaxed_in": "r²SCAN", "starting_structure": "a calculated one from the Alexandria database"}, "ground_state": {"method": "r²SCAN", "program": "dft", "energy_above_hull_meV_per_atom": 45}, "notes_on_the_results": {"notes": ["By their coarse meshes of k-points, the list's energies can be several meV off.", "The magnetic order is undecided, since the runs disagree on how the lowest states rank. One of them has a net moment of 5.7 μB per formula unit, and the values are for another.", "This is the lowest state found from seven collinear starts. The list's distances and energies, per Pu, are from rougher runs with fewer k-points, on the structure relaxed from parallel spins. With the two compared states relaxed and with the full k-points, the best other state lies 3.5 meV per Pu higher. The list leaves out further states, from +28 up.", "The rougher runs and the final ones disagree by far more than their k-points explain, so they probably reached different fillings of the orbitals. So the differences from parallel spins in the list aren't couplings of the spins, and the order is in doubt.", "It is a half-metal, with its gap in the minority spin. DFT can miss strong correlation in the 5f bands of plutonium, so the real states at the Fermi level may be quite different.", "Spin–orbit coupling takes the ground state's density of states at the Fermi level from 0.48 to 0.30 per eV per atom."]}}